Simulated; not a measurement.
{"formula": "CrNb3Se6", "space_group": "P1", "property": "band gap and magnetic moments under pressure", "method": {"name": "r²SCAN, from cells of slightly less and more volume with the shape and atoms relaxed, at 0 K", "program": "dft", "known_error": "In our tests of r²SCAN on nine mostly stiff crystals without moments, the gap's dE/d ln V was on average 1.0 eV from the measured one and its dE/dP 7 meV per GPa, though a soft crystal's error per GPa can be many times that, and those tests say nothing of a magnet's slopes."}, "notes": ["The remaining notes are on the crystal's structure and ground state.", "r²SCAN can choose the wrong magnetic order, or give one to a crystal that really has none."], "caution": "Some of these results are doubtful; see the notes after them.", "structure": {"cell": {"a": 6.202, "b": 6.216, "c": 7.168, "alpha": 89.89, "beta": 114.68, "gamma": 119.78}, "sites": [["Cr", "1a", 0, 0, 0], ["Nb", "1a", 0.4028, 0.2355, 0.5018], ["Nb", "1a", 0.663, 0.784, 0.4854], ["Nb", "1a", 0.9504, 0.5011, 0.4935], ["Se", "1a", 0.1778, 0.7688, 0.2535], ["Se", "1a", 0.1783, 0.9328, 0.7471], ["Se", "1a", 0.4914, 0.4192, 0.1976], ["Se", "1a", 0.497, 0.5992, 0.7543], ["Se", "1a", 0.843, 0.2492, 0.7558], ["Se", "1a", 0.8594, 0.0988, 0.2566]], "relaxed_in": "r²SCAN", "starting_structure": "a calculated one from the Alexandria database"}, "values": {"gap_slope_with_pressure_meV_per_GPa": -8.4, "gap_slope_with_log_volume_eV": 0.52, "least_direct_gap_slope_with_log_volume_eV": -0.71, "log_moment_slope_with_log_volume": 1.17, "hydrostatic_bulk_modulus_GPa": 61.9}, "ground_state": {"method": "r²SCAN", "program": "dft", "energy_above_hull_meV_per_atom": 80, "band_gap_eV": 0.06, "magnetic_order": "ferromagnetic"}, "notes_on_the_results": {"notes": ["With 1% less and more volume (steps of 0.01 in ln V), and the shape and atoms relaxed, in the same magnetic order, the pressure changes by +0.64 and −0.60 GPa, which is a bulk modulus of 61.9 GPa. Each 1% of volume changes a by 0.29%, b by 0.27% and c by 0.36%, and the angles too.", "The r²SCAN gap changes by −6 meV when squeezed and by +5 meV when stretched, so dE/d ln V is 0.52 eV and dE/dP is −8.4 meV per GPa.", "The least direct gap changes by +7 meV when squeezed and by −7 meV when stretched, so its dE/d ln V is −0.71 eV and its dE/dP is 11.5 meV per GPa.", "The integral of the spin density's size, which is 0.43 μB per atom, changes by −1.14% when squeezed and by +1.20% when stretched, so d ln m/d ln V is 1.17. The net moment doesn't change.", "A slope of under 1 eV in the volume is within the method's error, so even its sign is unsure.", "The remaining notes are on the crystal's structure and ground state.", "The crystal lies 80 meV per atom above another structure of this formula, one from the Materials Project in space group P6_322.", "Calculated moments can open a gap as narrow as this crystal's in one that is really a metal, as r²SCAN's do in TaSe₂, though a real gap may also be wider."]}, "run_times": {"this_property": ["r²SCAN relaxation in a fixed cell, 9 runs (10 atoms, 180 k-points, spin-polarised): from 43 s (1 step) to 2.4 min (6 steps) on 16 vCPUs, summing to 14 min.", "r²SCAN single point with band energies, 3 runs (10 atoms, 180 k-points, spin-polarised): from 57 s (bands at 362 k-points) to 73 s (bands at 379 k-points) on 16 vCPUs (Intel Xeon), summing to 3.4 min.", "Together these used 4.8 vCPU-hours."]}}